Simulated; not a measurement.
{"property": "XPS core-level shifts at a defect", "host": "silicon", "formula": "Si", "space_group": "Fd-3m", "defect": "Sc on a site of Si", "symbol": "Sc_Si(-1)", "charge": -1, "series": ["Core-level shifts of the host's atoms around a guest on a site of Si in silicon"], "method": "Every value is calculated by DFT, and not measured, in the plane-wave PAW program VASP 6.6.1. The cell has 216 sites, on a lattice from r²SCAN in our DFT code, with one mean-value k-point, a cutoff of 320 eV and the PAW files Sc_sv and Si_GW. The start is the lowest state of this charge in an earlier search of many sites, shapes and spins, in r²SCAN and HSE06. Its relaxation is in the meta-GGA r²SCAN, as a closed shell. That state's bonds, charges and core levels are used to choose at most three atoms, within 5.5 Å of the defect. On that structure, r²SCAN, the screened hybrid HSE06 and the GGA PBEsol give each one's binding energy as the difference of two total energies (ΔSCF), without and with a whole core hole. Its electron leaves the cell, the valence electrons relax, and the atoms and the other core electrons are held. The hole has no spin, and there is no spin–orbit coupling. Such an energy holds a constant of the PAW file, so only its shift is given, from a reference in the same supercell. Our own code aligns each cell with the perfect one by its far atoms' core levels, and takes out the potential of a charged defect's images, as Kumagai and Oba's point charges (Phys. Rev. B 89, 195205) in the crystal's calculated static permittivity. The warm-ups start from neutral atoms' density, which in a charged cell draws a harmless warning from VASP's mixer (BRMIX).", "definitions": "A positive shift is to a higher binding energy. It's that between two peaks of one sample, with one Fermi level, in the limit of few defects. A defect that moves the Fermi level also moves all the peaks together, which isn't counted. A charged defect's own potential is counted, with no screening by free carriers or by a nearby defect of the other sign. The initial-state part is from the Kohn–Sham core level in the ground state, and the screening part is the rest, which is negative where the electrons screen the hole better than at the reference. The final state is the one that an SCF with a closed shell reached, and there are no satellites, widths or intensities. Few atoms lie beside a dilute defect, so a shift doesn't show that its peak could be seen. A small v is a vacancy.", "lab_check": "This method missed its lab check, whose mark was a mean miss of 25%. On 36 shifts of a host's atom with one or two known bonds changed, r²SCAN's mean miss was 0.63 eV, or 56% of the measured shifts' mean size (59% in HSE06 and 52% in PBEsol). Of the 34 that were measured at 0.3 eV or more, it gave 33 the right sign and 1 almost no shift, but it gave the smaller shift of Si–H in silicon the wrong sign. All are lines of O, C, Si, Ge or As, so no metal's line was checked, and none was measured at a lone defect in a bulk crystal. They are of the same bond at a surface, at an interface or in a film, where its strain, screening and charge differ. Our shift was too large in 13 of the 14 where our defect was charged (mostly O–H), and too small in 15 of the 22 where it was neutral. On 6 shifts between two forms of a guest, mostly in heavily doped or implanted samples, r²SCAN's mean miss was 2.55 eV (89%), with every sign right. Most of that miss is from two shifts in SiO₂ between forms of opposite charge, which it made about 2.5 times too large.", "known_error": "In our tests in r²SCAN, a cell about twice as large moved 35 shifts at 16 charged defects by a mean 0.02 eV (1.5% of their mean size) and at most 0.08, and 12 shifts at 6 neutral ones by a mean 0.04 eV (6%) and at most 0.15, at a deep defect in silicon. A cutoff of 600 eV with harder PAW files for the light elements moved 20 shifts by a mean 0.01 eV (0.7%). Like atoms' core levels in the perfect cells differ by up to 0.04 eV, and mostly by under 0.01, so a shift of under 0.1 eV means little. Searching 47 defects again, with three times the random moves, found a state that was over 0.1 eV lower at 5 of their 154 stable charges (3%), all in oxides.", "notes": ["Sc's own line isn't given, as this defect is the reference for Sc's other forms in this crystal.", "With one k-point, atoms that should be alike beside a deep defect in silicon can differ in their places and shifts, and the most shifted of them is the one given. ", "In our tests on a few gas molecules, the frozen core of this PAW file for Si made Si 2p shifts about 10% larger than all-electron ΔSCF's in PySCF with bonds to F or Cl, and about 20% with bonds to O."], "lines": [{"line": "Si 2p", "atom": "Si5", "which": "the Si whose bonds the defect changes most, or one of several such, which is on or near a site of its own, 2.6 Å from the nearest part of the defect", "neighbours_in_r²SCAN": "3 Si at 2.32 Å and 1 Sc at 2.60 Å", "against": "the line of Si in the perfect crystal", "shift_eV": {"r²SCAN": -1.21, "HSE06": -1.22, "PBEsol": -1.11}, "agreement_between_methods": "The three methods agree on the sign. They span 0.11 eV, or 9% of their mean size.", "parts_in_r²SCAN_eV": {"initial_state": -1.21, "screening": 0.0}, "alignment_and_images_included_in_r²SCAN_eV": -0.2, "reference_sites_in_r²SCAN": [{"neighbours": "4 Si at 2.36 Å"}]}], "structure_in_r²SCAN": {"shape": "One Sc lies on a 4-fold site of Si, with 4 Si at 2.59 to 2.60 Å.", "largest_force_eV_per_Å": 0.02, "triplet_above_the_closed_shell_at_this_structure_and_k_point_eV": 0.95, "nearest_and_most_shifted_atoms": {"columns": "atom, x, y and z (Å from the defect's middle), and initial-state shift (eV; Si 2p) from its own site in the perfect crystal, or for one of the defect's own atoms from its reference", "rows": ["Sc1 0.000 0.000 0.000 –", "Si2 -1.482 -1.483 -1.526 -1.21", "Si3 -1.482 1.526 1.484 -1.21", "Si4 1.527 -1.483 1.483 -1.21", "Si5 1.505 1.504 -1.503 -1.21", "Si6 -2.742 0.031 2.743 -0.27", "Si7 -2.742 -2.743 -0.031 -0.27", "Si8 0.032 -2.742 2.743 -0.27", "Si9 -2.743 2.780 -0.009 -0.27", "Si10 -2.743 0.009 -2.780 -0.27", "Si11 0.010 -2.744 -2.780 -0.27", "Si12 2.781 -2.744 -0.009 -0.27", "Si13 0.010 2.780 2.744 -0.27", "Si14 2.781 0.009 2.744 -0.27", "Si15 0.033 2.775 -2.775 -0.28", "Si16 2.776 0.032 -2.775 -0.28", "Si17 2.776 2.775 -0.032 -0.28"]}, "primitive_cell_Å": ["0.0000 2.7221 -2.7221", "-2.7221 -2.7221 0.0000", "0.0000 2.7221 2.7221"], "supercell_matrix": [[-3, -6, -3], [-3, 0, 3], [-3, 0, -3]], "nearest_image_Å": 16.3}, "run_times": ["r²SCAN relaxation in VASP, with core levels and a triplet's single point (216 atoms): 1,060 s on 16 vCPUs (AMD EPYC).", "r²SCAN relaxation of the perfect cell in VASP, with core levels and Bader charges (216 atoms): 466 s on 16 vCPUs (AMD EPYC).", "r²SCAN single point in VASP, and its Bader charges in critic2 (216 atoms): 447 s on 16 vCPUs (Intel Xeon).", "r²SCAN single points without a core hole and with each, in VASP, from a semilocal warm-up, 2 runs (216 atoms): 406 to 488 s each on 16 vCPUs (AMD EPYC, Intel Xeon).", "HSE06 single point without a core hole, in VASP, from a semilocal warm-up, 2 runs (216 atoms): 1,083 to 1,251 s each on 16 vCPUs (AMD EPYC).", "HSE06 single point with a core hole, in VASP, from a semilocal warm-up, 2 runs (216 atoms): 870 to 923 s each on 16 vCPUs (AMD EPYC).", "PBEsol single points without a core hole and with each, in VASP, from a semilocal warm-up, 2 runs (216 atoms): 297 to 324 s each on 16 vCPUs (AMD EPYC).", "PBEsol single point without a core hole, in VASP, from a semilocal warm-up (216 atoms): 156 s on 16 vCPUs (AMD EPYC)."]}